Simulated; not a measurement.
{"step": "Ni(acac)2* → Ni(CH3C(O)CHC(CH2)O)(acac)* + H*", "abbreviations": {"acac": "acetylacetonate, C5H7O2"}, "face": "NiSi(010)", "about": "Part of a network of reactions for the thermal atomic layer deposition of NiSi on itself. The slab was cut from the crystal at rev-vdW-DF2's lattice (a = 5.156, b = 3.364, c = 5.600 Å), and is 6.7 Å thick, with its lowest 40% of atoms held and Ni and Si outermost. In rev-vdW-DF2 its surface energy is 16% above that of the lowest face that was tried, (111), at chemical potentials midway between those of the film's equilibria with its two neighbouring solids. In rev-vdW-DF2's tests of this slab with Cl, CO and an adatom, a finer k-mesh than the energies' moved an energy of adsorption by up to 0.01 eV (0.9%), a wider cell (where the site was the same) by 0.05 eV (3.9%), and more held layers by 0.03 eV (2.3%), where the percentages are of those energies' mean size. Large adsorbates in the wide cell also shift the top atoms sideways, by up to 0.5 Å, which those tests don't cover. ", "method": "Plane-wave PAW DFT in our DFT code. rev-vdW-DF2 made the structures and vibrations, from starts that learned potentials proposed, and r²SCAN+rVV10, optB88-vdW and RPBE are single points on those structures. optB88-vdW is close kin to rev-vdW-DF2, so their agreement shows little, and RPBE has no dispersion, so it binds large fragments too weakly. A star marks what is adsorbed. Each fragment is alone in its cell on a clean face, where a film that grows is crowded and rough. Energies are electronic, with no zero-point energy unless they say so. The slab is Ni60Si60, with its lowest 48 atoms held, in a cell of 1.73 nm² by 25 Å, with a dipole correction. Its k-mesh is 2×2 shifted for structures and 3×3 shifted for energies, which are extrapolated from a Gaussian smearing of 0.2 eV. Each energy had a search for lower electronic states. rev-vdW-DF2's also tested for a magnet, and the other methods have spin only where it found one. Wavenumbers are with the slab held still, so by the reduced mass the stretch of a bond to one of its atoms is too low, by up to about half where that atom is much the lighter. Reactants and products are each at their lowest found, and apart, from runs that aren't among those timed here. For a metal complex that any cycle doses, a whole silane, H2, O2, O3 and N2O, that is only among the forms in which it lands from the gas. Free molecules and solids were relaxed in rev-vdW-DF2 too, in cells and meshes of their own, and each method has one cutoff for them and the slab. Atoms count as bonded within 1.22 times the sum of their covalent radii plus 0.1 Å, and hollows of different stacking aren't told apart.", "search": "The learned potential PET-MAD began 18 scans and 40 guesses with the bonds half made, and refined the lowest, which it also tried at 24 other places. Another learned potential climbed from 32 copies of the lowest tops. A second search began from a low pose of Ni(acac)2* that DFT had relaxed. DFT tried 5 of the lowest paths, and a lower one may exist. Moves between sites and conformers are taken to be faster than the step. One calculator jumped between all these structures, which is the likely cause of any warning on its trajectory's energy.", "known_errors": ["Against 15 barriers of small molecules on Ru, Rh, Ir and NiAl, derived from measurements (three are those of functionals that match molecular beams, one of them RPBE), the mean absolute error was 0.41 eV (46% of the mean size) in rev-vdW-DF2, 0.50 (55%) in r²SCAN+rVV10, 0.35 (39%) in optB88-vdW and 0.16 (18%) in RPBE. On average rev-vdW-DF2 put the 7 from the gas 0.56 eV (77%) too low, the 5 splittings on the surface 0.29 eV (31%) too low and the 3 recombinations 0.28 eV (22%) too high. In rev-vdW-DF2, 29 differences between them of over 0.2 eV (0.87 on average) were 58% off, and 86% had the right sign. So rev-vdW-DF2 missed our pass mark (0.2 eV and 25%, with differences under 50% off and 85% right in sign). RPBE met it. Trends between faces are barely tested. No measured case had a halogen, a precursor or a large ligand, or was on Mo or a silicide.", "In all 26 whole reactions that were checked against tabulated enthalpies (of metal halides, carbonyls and RuO₄), all four methods put the way from the gaseous precursor to the film too far uphill, by a mean 1.6 to 1.9 eV a molecule (47% to 57% of the mean size). Their spread doesn't show this error, and how it's shared among the steps is unknown.", "A random 162 steps were searched again on PET-MAD alone, about three times as hard and from another seed. In rev-vdW-DF2 its top was over 0.1 eV lower (about 14% of a typical barrier) in 24, and that much higher in 11. Only 10 of the lower ones were converged saddles that lead to the products, and those were at most 0.5 eV lower.", "As a test of the program alone, VASP made r²SCAN+rVV10 single points on the same structures for 1099 steps of smaller fragments without spin. Its barriers differed from our DFT code's by a mean 0.004 eV (0.6% of their mean size), and by at most 0.03."], "outcome": "The top is a saddle that was converged on DFT's forces, with a negative curvature along its mode. DFT relaxations from its two sides gave the structures before and after it. Those could stop at 0.05 eV/Å, so either may be a shelf and no true minimum.", "top_above_the_reactants_eV": {"rev-vdW-DF2": 1.06, "r²SCAN+rVV10": 1.11, "optB88-vdW": 1.02, "RPBE": 1.03, "range": "0.09 eV, 9% of their mean size (0.09 eV without RPBE)"}, "top_above_the_free_molecule_eV": {"rev-vdW-DF2": -2.7, "r²SCAN+rVV10": -3.03, "optB88-vdW": -2.72, "signs": "agree"}, "reaction_energy_eV": {"rev-vdW-DF2": -0.51, "r²SCAN+rVV10": -0.7, "optB88-vdW": -0.53, "RPBE": -0.53, "range": "0.19 eV, 33% of their mean size (0.19 eV without RPBE)", "signs": "agree"}, "rates": {"about": "By transition-state theory, at kT/h over the highest in free energy of the top and the two sides, with no tunnelling, diffusion or count of equivalent paths. Where two fragments meet, a constant is per site, and is to be multiplied by both coverages. The adsorbate's atoms vibrate harmonically on a rigid slab, with imaginary modes and those under 50 cm⁻¹ raised to that, which understates the entropy of what is loosely bound.", "°C": [200, 300, 400], "forward": {"rev-vdW-DF2_zero_point_change_to_the_top_eV": -0.16, "rev-vdW-DF2_prefactor_over_the_top_at_300_°C_per_s": "1.9e+13", "log10_rate_constant_per_s": {"rev-vdW-DF2": [3.6, 5.3, 6.6], "r²SCAN+rVV10": [3.1, 4.9, 6.2], "optB88-vdW": [4.0, 5.7, 6.9], "RPBE": [3.9, 5.6, 6.8], "range": [0.9, 0.8, 0.7], "range_without_RPBE": [0.9, 0.8, 0.7]}}, "backward": {"rev-vdW-DF2_zero_point_change_to_the_top_eV": -0.08, "rev-vdW-DF2_prefactor_over_the_top_at_300_°C_per_s": "7.1e+12", "log10_rate_constant_per_s": {"rev-vdW-DF2": [-3.1, -0.3, 1.7], "r²SCAN+rVV10": [-5.6, -2.3, 0.0], "optB88-vdW": [-2.8, -0.1, 1.9], "RPBE": [-3.0, -0.2, 1.8], "range": [2.8, 2.2, 1.9], "range_without_RPBE": [2.8, 2.2, 1.9]}}, "from_the_gas": {"about": "Of an ideal gas that is trapped at every collision, and then either leaves or takes this step, on 15 sites a nm².", "collisions_per_site_and_s_at_10_Pa": [5000.0, 4600.0, 4200.0], "log10_chance_per_collision": {"rev-vdW-DF2": [0.0, 0.0, 0.0], "r²SCAN+rVV10": [0.0, 0.0, 0.0], "optB88-vdW": [0.0, 0.0, 0.0], "RPBE": [0.0, 0.0, -0.2], "range": [0.0, 0.0, 0.2], "range_without_RPBE": [0.0, 0.0, 0.0]}}}, "in_rev-vdW-DF2": {"apart": {"Ni(acac)2*": "Ni to 3 Ni and 3 Si; O to 1 Si (×2); O to 1 Ni; C to 1 Si; C to 1 Ni", "Ni(CH3C(O)CHC(CH2)O)(acac)*": "Ni to 2 Ni and 2 Si; C to 1 Si; O to 1 Si (×2); O to 1 Ni", "H*": "H to 1 Si"}, "along_the_path": {"before": {"eV_against_the_top_on_the_structures_mesh": -0.66, "parting_C25–H27_Å": 1.1, "bonded": "Ni to 2 Ni and 2 Si; O to 1 Si (×2); O to 1 Ni"}, "top": {"eV_against_the_top_on_the_structures_mesh": 0.0, "parting_C25–H27_Å": 1.53, "bonded": "Ni to 2 Ni and 2 Si; O to 1 Si (×2); O to 1 Ni; C to 1 Ni; H to 1 Si"}, "after": {"eV_against_the_top_on_the_structures_mesh": -0.23, "parting_C25–H27_Å": 2.39, "bonded": "Ni to 2 Ni and 2 Si; O to 1 Si (×2); O to 1 Ni; C to 1 Ni; H to 1 Si"}}, "at_the_top": {"bonds_to_the_slab_Å": {"Ni1–Si(s)": [2.23, 2.36], "Ni1–Ni(s)": [2.53, 2.59], "O7–Si(s)": [1.75], "O15–Ni(s)": [2.14], "C22–Ni(s)": [2.31], "H27–Si(s)": [1.62], "O29–Si(s)": [1.73]}, "own_bonds_Å": {"C2–C6": 1.49, "C6–O7": 1.32, "C6–C8": 1.38, "C8–C10": 1.42, "C10–C11": 1.5, "Ni1–O15": 2.0, "C10–O15": 1.28, "C16–C20": 1.5, "Ni1–O21": 1.95, "C20–O21": 1.28, "C20–C22": 1.44, "C22–C24": 1.45, "C24–C25": 1.39, "C24–O29": 1.36}, "bader_charge_e": -2.05, "bader_charges_e": {"Ni1": 0.27, "C2": 0.02, "C6": 0.66, "O7": -1.34, "C8": -0.03, "C10": 0.77, "C11": 0.01, "O15": -1.14, "C16": 0.01, "C20": 0.78, "O21": -1.12, "C22": -0.13, "C24": 0.55, "C25": -0.06, "O29": -1.34}, "work_function_eV": {"clean": 5.02, "with_it": 3.94}, "d_band_centre_of_the_bonded_atoms_when_clean_eV": -1.94, "largest_move_of_a_slab_atom_Å": 0.51, "wavenumbers_cm-1": "780i 35 50 62 68 78 83 92 103 123 128 132 152 154 171 179 185 189 211 228 253 270 281 324 358 394 414 418 491 512 520 530 542 547 604 607 645 647 791 793 814 883 895 923 938 950 985 993 995 1009 1009 1011 1018 1151 1186 1204 1230 1268 1332 1339 1340 1347 1359 1390 1402 1410 1411 1422 1427 1430 1452 1469 1534 1541 2909 2924 2934 2981 2999 3000 3038 3040 3047 3050 3052 3095 3133", "structure_Å": "Ni1 0.00 0.00 1.02; C2 3.24 2.84 3.44; H3 2.49 3.65 3.48; H4 4.07 3.21 2.82; H5 3.61 2.63 4.46; C6 2.65 1.63 2.79; O7 2.08 1.92 1.64; C8 2.76 0.38 3.37; H9 3.38 0.35 4.27; C10 2.17 -0.87 3.02; C11 2.61 -2.10 3.77; H12 1.73 -2.71 4.02; H13 3.23 -2.71 3.09; H14 3.19 -1.87 4.66; O15 1.27 -1.07 2.14; C16 -2.79 2.08 3.39; H17 -3.88 2.17 3.30; H18 -2.31 3.00 3.02; H19 -2.54 1.97 4.46; C20 -2.26 0.89 2.64; O21 -1.00 0.87 2.45; C22 -3.18 -0.15 2.26; H23 -4.16 -0.05 2.74; C24 -2.76 -1.54 2.16; C25 -3.55 -2.58 2.64; H26 -3.11 -3.57 2.70; H27 -4.50 -2.94 1.48; H28 -4.36 -2.34 3.33; O29 -1.61 -1.85 1.50; Ni(s) 0.16 0.55 -1.51; Si(s) -1.65 0.93 -0.15; Si(s) 1.93 1.04 0.14; Ni(s) 1.97 -1.31 0.13; Ni(s) -3.86 0.57 0.17; Si(s) -5.24 -2.93 0.04; Si(s) -1.49 -2.75 0.03"}}, "notes": ["Whatever has over nine atoms other than H is in a wider cell than the rest. Each energy is taken against its own cell's clean slab."], "run_times": ["a search for a fragment's poses with the learned potential PET-MAD (149 atoms): 3,706 s on 16 vCPUs (Intel Xeon).", "a search for a step's saddles with the learned potential PET-MAD, 2 runs (149 atoms): 1,907 to 2,023 s each on 16 vCPUs (AMD EPYC).", "rev-vdW-DF2 search for a saddle and its ends in our DFT code, with the learned potential PET-MAD choosing the steps, 3 runs (149 atoms): 3,360 to 5,946 s each on 16 vCPUs (AMD EPYC, Intel Xeon).", "rev-vdW-DF2 relaxation of a slab in our DFT code (120 atoms): 128 s on 16 vCPUs (Intel Xeon).", "rev-vdW-DF2 single point on a slab in our DFT code, with a search for lower electronic states, 3 runs (120 to 149 atoms): 95 to 979 s each on 16 vCPUs (Intel Xeon).", "r²SCAN+rVV10 single point on a slab in our DFT code, with a search for lower electronic states, 2 runs (120 to 149 atoms): 408 to 472 s each on 16 vCPUs (AMD EPYC, Intel Xeon).", "optB88-vdW single point on a slab in our DFT code, with a search for lower electronic states, 2 runs (120 to 149 atoms): 124 to 191 s each on 16 vCPUs (AMD EPYC, Intel Xeon).", "RPBE single point on a slab in our DFT code, with a search for lower electronic states, 2 runs (120 to 149 atoms): 119 to 222 s each on 16 vCPUs (Intel Xeon).", "searches for saddles and their ends with a learned potential, and not DFT (149 atoms): 26 s on one shared H100.", "rev-vdW-DF2 force constants of an adsorbate by finite differences in our DFT code, 5 runs (149 atoms): 1,221 to 1,658 s each on 16 vCPUs (AMD EPYC, Intel Xeon)."]}